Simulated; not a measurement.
{"formula": "Sr2CoN2", "space_group": "I4/mmm", "property": "surface energy and band edges", "of": {"face": "(1 1 0)", "termination": "Sr2CoN2, with Sr2CoN2 at 2.71 Å beneath it as cut"}, "method": {"name": "r²SCAN on a slab", "program": "dft", "known_error": "Magnets with a gap are untested, and on ten faces of other crystals ionisation energies were on average 0.8 eV too low in r²SCAN and 0.4 eV off in HSE06, and up to 1.7 and 1.1 too low."}, "notes": ["The slab was started in the crystal's magnetic order, and no other was tried at the face.", "The moments are sizes, for each element's outermost atoms, however deep those lie. Each is within a sphere whose radius is about 0.4 of its atom's shortest bond, so a change in that bond at the face changes the value by that alone.", "The cut breaks 11.7 Sr–N (2.71 Å) bonds per nm², for the two new faces together.", "The slab's atoms weren't shaken in DFT, so any distortion that orders the orbitals at the face may have been missed. In our tests with a U on six faces whose ions have a choice of orbitals, shaking lowered two surface energies, by 12 and 23%.", "The slab is bare and stoichiometric. A learned potential (PET-OMat) chose its cut and starting positions, from which r²SCAN relaxed it, with its middle held. A reconstruction may have been missed.", "The remaining notes are on the crystal's structure and ground state.", "r²SCAN can choose the wrong magnetic order, or give one to a crystal that really has none."], "caution": "The crystal's structure or ground state is in some doubt; see the notes after the results.", "values": {"surface_energy_J_per_m2": 0.63, "ionisation_energy_eV": 3.61, "electron_affinity_eV": 2.92, "gap_at_face_eV": 0.7, "tensile_surface_stress_averaged_over_directions_N_per_m": 1.1, "outer_atoms_move_out_from_slab_middle_A": {"Sr": -0.04, "N": -0.09, "Co": 0.05}, "moment_within_spheres_of_topmost_atoms_μB": {"Co": 2.09}, "their_moment_within_spheres_in_the_crystal_μB": {"Co": 2.06}}, "structure": {"cell": {"a": 3.829, "c": 12.648}, "sites": [["Sr", "4e", 0, 0, 0.3484], ["Co", "2a", 0, 0, 0], ["N", "4e", 0, 0, 0.1402]], "relaxed_in": "r²SCAN", "starting_structure": "a calculated one from the Materials Project", "slab": {"atoms": 60, "thickness_A": 16.2, "surface_cell": {"a": 6.88, "b": 10.29, "gamma": 104.7}}}, "ground_state": {"method": "r²SCAN", "program": "dft", "energy_above_hull_meV_per_atom": 0, "magnetic_order": "antiferromagnetic"}, "notes_on_the_results": {"notes": ["A calculation of the band edges in HSE06 failed, since the slab's spins changed in one of its runs.", "The remaining notes are on the crystal's structure and ground state.", "Without a U, the gap in r²SCAN of a compound with moments on an open d shell can be several times too narrow."]}, "run_times": {"this_property": ["The learned potential PET-OMat, first guess at the structure, which DFT may not use (10 atoms): 8 s on 4 vCPUs (Intel Xeon).", "The learned potential PET-OMat, screening and relaxations of candidate slabs, 3 runs (at most 96 atoms): from 47 s (1 face) to 3.4 min (13 faces) on 16 vCPUs (AMD EPYC), summing to 5.4 min.", "r²SCAN relaxation in a fixed cell, 6 runs (spin-polarised, cell with vacuum): from 15 s (20 atoms, 18 k-points, 4 steps) to 3.8 min (60 atoms, 12 k-points, 4 steps) on 16 vCPUs (AMD EPYC), summing to 8.8 min.", "r²SCAN single point, 10 runs (spin-polarised): from 10 s (10 atoms, 320 k-points) to 3.9 min (60 atoms, 15 k-points, cell with vacuum) on 16 vCPUs (AMD EPYC), summing to 10 min.", "r²SCAN single point, 2 runs (20 atoms, 15 k-points, spin-polarised, cell with vacuum): 20 to 55 s each on 4 vCPUs (AMD EPYC).", "r²SCAN single point with band energies, 3 runs (spin-polarised, cell with vacuum): from 62 s (30 atoms, 32 k-points, bands at 26 k-points) to 4.2 min (60 atoms, 15 k-points, bands at 17 k-points) on 16 vCPUs (AMD EPYC), summing to 6.8 min.", "r²SCAN single point with band energies, 2 runs (10 atoms, bands at 1 k-point, spin-polarised): 9 s (36 k-points) and 13 s (135 k-points) on 4 vCPUs (AMD EPYC).", "HSE06 single point with band energies (10 atoms, 36 k-points, bands at 2 k-points, spin-polarised): 17 s on 16 vCPUs (AMD EPYC).", "HSE06 single point, 3 runs (spin-polarised, cell with vacuum): from 97 s (20 atoms, 15 k-points) to 11 min (40 atoms, 6 k-points) on 16 vCPUs (AMD EPYC), summing to 15 min.", "Together these used 12 vCPU-hours.", "These runs were for 3 cuts of its faces together."]}}